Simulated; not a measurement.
{"formula": "La3CoInS7", "space_group": "P6_3", "property": "a calculation that gave no result", "of": {"calculation": "small strains"}, "method": {"name": "small strains, for the crystal as relaxed in r²SCAN", "program": "The DFT code for the ground state"}, "notes": ["The remaining notes are on the crystal's structure and ground state.", "r²SCAN can choose the wrong magnetic order, or give one to a crystal that really has none."], "caution": "The crystal's structure or ground state is in some doubt; see the notes after the results.", "structure": {"cell": {"a": 10.155, "c": 6.353}, "sites": [["La", "6c", 0.1515, 0.3736, 0], ["Co", "2a", 0, 0, 0.1869], ["In", "2b", "1/3", "2/3", 0.5713], ["S", "2b", "1/3", "2/3", 0.193], ["S", "6c", 0.0822, 0.5669, 0.7372], ["S", "6c", 0.0942, 0.2243, 0.4191]], "relaxed_in": "r²SCAN", "starting_structure": "a measured one from the Crystallography Open Database"}, "ground_state": {"method": "r²SCAN", "program": "dft", "energy_above_hull_meV_per_atom": 29, "magnetic_order": "antiferromagnetic"}, "notes_on_the_results": {"notes": ["A strained cell's calculation didn't finish.", "The remaining notes are on the crystal's structure and ground state.", "In its magnetic order, a distortion shifts atoms by up to 0.02 Å, which is averaged out in the structure that is given.", "Without a U, the gap in r²SCAN of a compound with moments on an open d shell can be several times too narrow."]}, "run_times": {"this_calculation": ["r²SCAN relaxation in a fixed cell for the elastic constants, 4 runs (48 atoms, 60 k-points, spin-polarised): from 5.3 min (4 steps) to 7.3 min (5 steps) on 16 vCPUs (AMD EPYC), summing to 24 min.", "r²SCAN relaxation in a fixed cell for the elastic constants, with its SCF unconverged, 5 runs (48 atoms, 60 k-points, spin-polarised): 42 to 88 min each on 16 vCPUs (AMD EPYC), summing to 4.6 h.", "r²SCAN relaxation in a fixed cell for the elastic constants, 2 runs (48 atoms, 60 k-points, spin-polarised): 2.6 h (7 steps) and 2.7 h (11 steps) on 32 vCPUs.", "r²SCAN relaxation in a fixed cell for the elastic constants, out of memory, 2 runs (48 atoms, 60 k-points, spin-polarised): 6 to 9 s each on 32 vCPUs (AMD EPYC).", "Together these used 252 vCPU-hours."]}}